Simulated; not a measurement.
{"material": "Fm-3m ErAs(100) on C2/c Pd₅B₂(100)", "family": "joints between two conductors", "design": {"substrate": "Pd5B2", "film": "ErAs", "fit": 1}, "method": "One abrupt interface between two stoichiometric slabs in vacuum, at 0 K, with the film strained to the substrate. Indices are on the axes of each space group's standard setting. Each crystal was relaxed beforehand in r²SCAN+rVV10 in VASP. The learned potential PET-MAD ranked its faces and endings, and with D3 chose the arrangement, and but for magnetic metals and some other magnets set the film's thinning and inner displacements and each slab's far face, which DFT holds as they are. r²SCAN+rVV10 in our DFT code (PAW, 480 eV, dipole correction) relaxed up to 6 Å on each side of the interface, and the same atoms of each slab alone, for up to three pairs of endings. The values are those of the pair with the highest work of separation less the cost of its two cuts, which is the potential's less what the bare slabs gain in DFT.", "check_against_measurements": {"summary": "The works were compared with published values for 30 pairs. The 6 pairs of solid elements, whose values rest on estimated surface energies, were 0.27 J/m² off (root mean square), but the 24 of a metal on a carbide, nitride or boride, mostly measured as liquid drops and then raised by 28% (the median by which the solid metals' calculated surface energies exceed their liquids' measured surface tensions), were 1.3 J/m² too high on average, and their differences hardly beat predicting none (1.15 against 1.26 J/m²). The work functions of 41 faces, nearly all of elements, were 0.31 eV off, and 0.11 eV too low on average. Works between other compounds, and the distance, are unchecked. About a fifth of the library was added after this comparison: most of its magnets, ordered alloys and semimetals, every crystal of over 24 atoms, and those with Pr, Nd or a noble gas.", "properties": {"work of separation": {"bar": "missed, with an error in a change of 1.18 J/m², against a bar of 0.45 and 1.44 for predicting no change", "least_change_taken_as_resolved": "1.45 J/m²"}, "contact potential": {"bar": "missed, with an error in a change of 0.41 eV, against a bar of 0.30 and 0.82 for predicting no change", "least_change_taken_as_resolved": "0.45 eV"}}}, "known_limit": "Where our DFT code holds a lanthanide's 4f shell in the core, it uses pslibrary's PAW files with an added f projector. That projector was set by agreement with VASP, so a repeat in VASP isn't wholly independent.", "warnings": ["The 4f electrons of Er are held in the core, as for a trivalent atom, by pslibrary's PAW files with an added f projector that was set by agreement with VASP.", "Nothing tests how far the two crystals would react in time, or whether this interface could be grown. Other faces, endings or oxygen contents can give very different values."], "caution": "Some of these results are doubtful; see the notes after them.", "substrate": {"formula": "Pd5B2", "space_group": "C2/c", "lattice_lengths_A": [12.818, 4.963, 5.477], "face": "(100)", "cells_in_the_ending": 1, "outer_planes_before_relaxing": "Pd₂, Pd₂B₂ at 1.3 Å, Pd₂ at 2.7 Å", "on_the_relaxed_bare_face": "each element's outermost atom lies at a depth of 0.0 Å for Pd and 1.3 Å for B", "bare_work_function_eV": 4.48}, "film": {"formula": "ErAs", "space_group": "Fm-3m", "lattice_lengths_A": [5.739, 5.739, 5.739], "face": "(100)", "cells_in_the_ending": 1, "outer_planes_before_relaxing": "ErAs, ErAs at 2.9 Å", "on_the_relaxed_bare_face": "each element's outermost atom lies at a depth of 0.0 Å for As and 0.2 Å for Er", "note": "The lattice lengths are the unstrained crystal's, and the bare levels the strained film's.", "bare_work_function_eV": 4.07}, "fit": "10 cells of ErAs(100) on 6 of Pd₅B₂(100), with [010] along [021], in 163.1 Å² and 268 atoms; the film is strained by +1.7% and −2.6% in the plane and +0.4% along its normal", "values": {"work_of_separation_J_per_m2": 2.03, "shortest_distance_across_A": 2.4, "contact_potential_eV": -0.41}, "standard_errors": {"work_of_separation_J_per_m2": 0.01, "contact_potential_eV": 0.13, "shortest_distance_across_A": 0.01}, "definitions": {"work_of_separation_J_per_m2": "The energy to part the interface into two relaxed slabs, with the film still strained.", "shortest_distance_across_A": "The shortest distance between an atom of the substrate and one of the film.", "contact_potential_eV": "The film's work function less the substrate's, on the bare faces that join.", "standard_errors": "Rough allowances for tied endings, a field in a slab, charge in r²SCAN's bands or a semimetal's gap on the k-mesh. They aren't statistical, and leave out the method's own error."}, "search": ["the learned potential PET-MAD, with D3's dispersion, relaxed 30 placings of 3 pairs of endings, and has a work of separation of 1.94 J/m² for this one", "Pd₅B₂ ends, before relaxing and in one cell of its face, in Pd₂, Pd₂B₂ at 1.3 Å, Pd₂ at 2.7 Å", "ErAs ends, before relaxing and in one cell of its face, in ErAs, ErAs at 2.9 Å", "the potential has no spin, and was given Y in place of Er"], "other_endings": ["in the same DFT with Pd₅B₂ ending in Pd₂, Pd₂B₂ at 1.4 Å, Pd₂ at 2.7 Å, which ranks 0.03 J/m² behind: contact potential −0.15 eV and work of separation 2.05 J/m², with a bare work function of 4.22 eV for Pd₅B₂ and As–Pd nearest across (its joined cell's furthest atom, of Pd, moved 1.27 Å; less sure, for a rearranged joined cell and the start of a reaction or of mixing)", "in the same DFT with Pd₅B₂ ending in Pd₂B₂, Pd₂ at 1.5 Å, Pd₂ at 2.4 Å, which ranks 0.31 J/m² behind: contact potential −0.78 eV and work of separation 1.72 J/m², with a bare work function of 4.85 eV for Pd₅B₂ and As–B nearest across (its joined cell's furthest atom, of B, moved 0.50 Å)", "another pair of endings ties with the first, in this ranking or in the potential's alone, so its values could have come first"], "bonding": "shortest distance across 2.40 Å (As–Pd, the film's atom first); contacts within 1.17 times their covalent radii and 0.7 Å of both atoms' shortest: As–Pd 8.6 per nm² at 2.40–2.98 Å, Er–Pd 12.3 per nm² at 2.64–3.70 Å", "structure": {"cell_A": [[9.925, 5.477, 0.0], [-9.925, 10.954, 0.0], [0.0, 0.0, 38.4]], "symbols": "Pd Pd B B Pd Pd Pd Pd B B Pd Pd Pd Pd Pd Pd B B Pd Pd Pd Pd B B Pd Pd Pd Pd Pd Pd B B Pd Pd Pd Pd B B Pd Pd Pd Pd Pd Pd B B Pd Pd Pd Pd B B Pd Pd Pd Pd Pd Pd B B Pd Pd Pd Pd B B Pd Pd Pd Pd Pd Pd B B Pd Pd Pd Pd B B Pd Pd Pd Pd Pd Pd B B Pd Pd Pd Pd B B Pd Pd Pd Pd Pd Pd B B Pd Pd Pd Pd B B Pd Pd Pd Pd Pd Pd B B Pd Pd Pd Pd B B Pd Pd Pd Pd Pd Pd B B Pd Pd Pd Pd B B Pd Pd Pd Pd Pd Pd B B Pd Pd Pd Pd B B Pd Pd Pd Pd Pd Pd B B Pd Pd Pd Pd B B Pd Pd Pd Pd Er As Er As Er As Er As Er As Er As Er As Er As Er As Er As Er As Er As Er As Er As Er As Er As Er As Er As Er As Er As Er As Er As Er As Er As Er As Er As Er As Er As Er As Er As Er As Er As Er As Er As Er As Er As Er As Er As Er As Er As Er As Er As Er As Er As Er As Er As Er As Er As Er As Er As", "substrate_atoms": 168, "positions_from_the_learned_potential_A": [[-1.94, 7.22, 6.58], [-3.03, 9.96, 6.58], [-1.21, 9.1, 7.04], [-3.76, 6.37, 7.04], [-0.42, 10.8, 7.87], [-4.55, 8.07, 7.86], [-2.08, 8.85, 9.02], [-2.89, 6.11, 9.02], [-1.48, 10.42, 10.31], [-3.49, 7.68, 10.31], [-0.47, 6.84, 10.42], [-4.5, 9.58, 10.42], [-2.83, 6.05, 11.69], [-2.13, 8.79, 11.69], [-4.52, 8.02, 12.8], [-0.44, 10.76, 12.81], [-3.51, 9.9, 13.12], [-1.44, 7.13, 13.11], [-2.72, 5.91, 14.42], [-2.21, 8.65, 14.36], [-4.68, 9.58, 15.26], [-0.19, 6.89, 15.18], [-3.9, 5.67, 16.39], [-1.17, 8.39, 16.31], [-3.06, 7.54, 16.82], [-2.14, 10.28, 16.81], [-0.58, 6.83, 17.77], [-4.66, 9.49, 17.94], [-1.94, 12.7, 6.58], [6.9, 4.48, 6.58], [-1.21, 14.58, 7.04], [-3.76, 11.84, 7.04], [9.51, 5.33, 7.87], [-4.55, 13.54, 7.86], [-2.08, 14.32, 9.02], [-2.89, 11.58, 9.02], [8.45, 4.94, 10.31], [-3.49, 13.15, 10.31], [-0.47, 12.32, 10.42], [5.43, 4.11, 10.42], [-2.83, 11.53, 11.69], [-2.13, 14.26, 11.69], [-4.52, 13.5, 12.84], [9.48, 5.28, 12.82], [6.43, 4.43, 13.15], [-1.47, 12.63, 13.15], [-2.78, 11.43, 14.37], [-2.19, 14.19, 14.37], [5.26, 4.15, 15.27], [-0.3, 12.33, 15.27], [-4.03, 11.1, 16.57], [-0.91, 13.87, 16.62], [-2.85, 13.01, 16.79], [7.92, 4.78, 16.78], [-0.38, 12.24, 17.94], [5.47, 4.07, 17.94], [3.02, 1.75, 6.58], [1.93, 4.48, 6.58], [3.75, 3.63, 7.04], [1.2, 0.89, 7.04], [4.55, 5.33, 7.87], [0.41, 2.59, 7.86], [2.89, 3.37, 9.02], [-7.85, 11.58, 9.02], [3.49, 4.94, 10.31], [1.47, 2.2, 10.31], [-5.43, 12.32, 10.42], [0.47, 4.11, 10.42], [-7.79, 11.53, 11.69], [2.83, 3.31, 11.69], [0.45, 2.55, 12.83], [4.52, 5.28, 12.84], [1.48, 4.42, 13.18], [-6.43, 12.64, 13.14], [-7.72, 11.43, 14.38], [2.78, 3.22, 14.39], [0.29, 4.16, 15.31], [-5.24, 12.34, 15.28], [-8.83, 11.11, 16.44], [4.09, 2.94, 16.63], [2.18, 2.05, 16.85], [2.99, 4.81, 16.86], [-5.19, 12.31, 17.97], [0.54, 4.02, 17.96], [3.02, 7.22, 6.58], [1.93, 9.96, 6.58], [3.75, 9.1, 7.04], [1.2, 6.37, 7.04], [4.55, 10.8, 7.87], [0.41, 8.07, 7.86], [2.89, 8.85, 9.02], [2.07, 6.11, 9.02], [3.49, 10.42, 10.31], [1.47, 7.68, 10.31], [4.49, 6.84, 10.42], [0.47, 9.58, 10.42], [2.13, 6.05, 11.69], [2.83, 8.79, 11.69], [0.45, 8.02, 12.78], [4.53, 10.76, 12.77], [1.46, 9.88, 13.17], [3.49, 7.16, 13.19], [2.25, 5.94, 14.44], [2.71, 8.65, 14.46], [0.25, 9.62, 15.23], [4.69, 6.9, 15.34], [0.98, 5.7, 16.64], [3.96, 8.41, 16.61], [2.12, 7.46, 17.23], [2.8, 10.21, 16.9], [4.77, 6.84, 18.05], [0.13, 9.42, 17.89], [3.02, 12.7, 6.58], [-7.99, 9.96, 6.58], [-6.17, 9.1, 7.04], [1.2, 11.84, 7.04], [-5.38, 10.8, 7.87], [0.41, 13.54, 7.86], [-7.04, 8.85, 9.02], [2.07, 11.58, 9.02], [-6.44, 10.42, 10.31], [1.47, 13.15, 10.31], [-5.43, 6.84, 10.42], [0.47, 15.06, 10.42], [2.13, 11.53, 11.69], [-7.1, 8.79, 11.69], [0.44, 13.49, 12.83], [-5.41, 10.76, 12.83], [-8.47, 9.89, 13.13], [-6.43, 7.14, 13.15], [2.2, 11.41, 14.39], [-7.15, 8.69, 14.38], [0.29, 15.06, 15.23], [-5.26, 6.85, 15.2], [0.89, 11.08, 16.63], [-5.99, 8.36, 16.52], [1.99, 13.01, 16.77], [-6.97, 10.29, 16.84], [-5.51, 6.72, 17.86], [0.43, 15.0, 17.9], [7.99, 7.22, 6.58], [-3.03, 4.48, 6.58], [-1.21, 3.63, 7.04], [6.16, 6.37, 7.04], [-0.42, 5.33, 7.87], [5.37, 8.07, 7.86], [-2.08, 3.37, 9.02], [7.03, 6.11, 9.02], [-1.48, 4.94, 10.31], [6.43, 7.68, 10.31], [-0.47, 1.37, 10.42], [5.43, 9.58, 10.42], [7.1, 6.05, 11.69], [-2.13, 3.31, 11.69], [5.4, 8.0, 12.82], [-0.43, 5.26, 12.82], [-3.5, 4.4, 13.16], [-1.46, 1.69, 13.16], [7.15, 5.98, 14.39], [-2.19, 3.22, 14.41], [5.2, 9.61, 15.15], [-0.25, 1.41, 15.26], [5.97, 5.68, 16.59], [-0.84, 2.89, 16.68], [7.15, 7.51, 16.87], [-2.0, 4.73, 16.95], [-0.22, 1.2, 17.9], [5.41, 9.58, 17.76], [-6.86, 12.23, 31.67], [1.57, 3.74, 31.82], [1.57, 3.73, 28.87], [-6.86, 12.22, 28.83], [-6.86, 12.22, 25.94], [1.58, 3.73, 25.94], [1.54, 3.7, 23.06], [-6.9, 12.21, 23.03], [-7.02, 12.18, 20.13], [1.48, 3.67, 20.24], [4.05, 5.11, 31.67], [2.57, 7.57, 31.82], [2.57, 7.57, 28.87], [4.05, 5.1, 28.83], [4.06, 5.1, 25.94], [2.57, 7.57, 25.94], [2.57, 7.56, 23.02], [4.02, 5.08, 23.07], [3.92, 5.03, 20.21], [2.59, 7.55, 19.97], [-1.9, 14.96, 31.67], [6.54, 6.47, 31.82], [6.54, 6.47, 28.87], [-1.9, 14.96, 28.83], [-1.9, 14.96, 25.94], [6.54, 6.47, 25.94], [6.5, 6.43, 23.01], [-1.94, 14.95, 22.97], [-1.96, 14.93, 19.93], [6.42, 6.43, 20.07], [-0.91, 2.37, 31.67], [-2.4, 4.83, 31.82], [-2.4, 4.83, 28.87], [-0.91, 2.37, 28.83], [-0.91, 2.36, 25.94], [-2.39, 4.83, 25.94], [-2.41, 4.85, 23.01], [-0.96, 2.35, 23.07], [-1.06, 2.41, 20.23], [-2.42, 4.85, 19.98], [0.08, 6.2, 31.67], [-1.4, 8.66, 31.82], [-1.4, 8.66, 28.87], [0.08, 6.2, 28.83], [0.09, 6.2, 25.94], [-1.4, 8.66, 25.94], [-1.36, 8.7, 23.0], [0.08, 6.2, 23.09], [0.14, 6.17, 20.29], [-1.23, 8.69, 20.03], [1.08, 10.03, 31.67], [-0.41, 12.5, 31.82], [-0.41, 12.5, 28.87], [1.08, 10.03, 28.83], [1.08, 10.03, 25.94], [-0.41, 12.49, 25.94], [-0.4, 12.52, 23.06], [1.13, 10.05, 23.08], [1.24, 10.11, 20.25], [-0.35, 12.53, 20.32], [5.05, 8.94, 31.67], [3.56, 11.4, 31.82], [3.56, 11.4, 28.87], [5.05, 8.94, 28.83], [5.05, 8.93, 25.94], [3.56, 11.4, 25.94], [3.61, 11.46, 23.03], [5.04, 8.94, 23.12], [5.03, 8.92, 20.35], [3.69, 11.44, 20.13], [-3.89, 7.3, 31.67], [-5.37, 9.76, 31.82], [-5.37, 9.76, 28.87], [-3.89, 7.29, 28.83], [-3.88, 7.29, 25.94], [-5.37, 9.76, 25.94], [-5.35, 9.77, 23.03], [-3.83, 7.32, 23.01], [-3.74, 7.35, 20.06], [-5.33, 9.82, 20.24], [-2.89, 11.13, 31.67], [-4.38, 13.59, 31.82], [-4.38, 13.59, 28.87], [-2.89, 11.13, 28.83], [-2.89, 11.13, 25.94], [-4.38, 13.59, 25.94], [-4.39, 13.56, 23.0], [-2.87, 11.13, 22.97], [-2.78, 11.13, 19.92], [-4.44, 13.53, 20.1], [2.07, 13.87, 31.67], [-9.34, 10.86, 31.82], [-9.34, 10.85, 28.87], [2.07, 13.87, 28.83], [2.07, 13.86, 25.94], [-9.34, 10.85, 25.94], [-9.38, 10.83, 23.01], [2.09, 13.89, 23.0], [2.18, 13.84, 19.97], [-9.46, 10.83, 20.11]], "relaxed_positions_A": [[-1.94, 7.22, 6.58], [-3.03, 9.96, 6.58], [-1.21, 9.1, 7.04], [-3.76, 6.37, 7.04], [-0.42, 10.8, 7.87], [-4.55, 8.07, 7.86], [-2.08, 8.85, 9.02], [-2.89, 6.11, 9.02], [-1.48, 10.42, 10.31], [-3.49, 7.68, 10.31], [-0.47, 6.84, 10.42], [-4.5, 9.58, 10.42], [-2.83, 6.05, 11.69], [-2.13, 8.79, 11.69], [-4.52, 8.02, 12.81], [-0.44, 10.75, 12.82], [-3.5, 9.89, 13.11], [-1.44, 7.13, 13.13], [-2.73, 5.92, 14.43], [-2.19, 8.68, 14.36], [-4.67, 9.58, 15.25], [-0.21, 6.9, 15.18], [-3.91, 5.69, 16.41], [-1.16, 8.4, 16.34], [-3.06, 7.58, 16.79], [-2.14, 10.32, 16.77], [-0.57, 6.81, 17.78], [-4.63, 9.5, 17.93], [-1.94, 12.7, 6.58], [6.9, 4.48, 6.58], [-1.21, 14.58, 7.04], [-3.76, 11.84, 7.04], [9.51, 5.33, 7.87], [-4.55, 13.54, 7.86], [-2.08, 14.32, 9.02], [-2.89, 11.58, 9.02], [8.45, 4.94, 10.31], [-3.49, 13.15, 10.31], [-0.47, 12.32, 10.42], [5.43, 4.11, 10.42], [-2.83, 11.53, 11.69], [-2.13, 14.26, 11.69], [-4.52, 13.49, 12.85], [9.48, 5.28, 12.84], [6.43, 4.42, 13.16], [-1.47, 12.63, 13.14], [-2.83, 11.46, 14.37], [-2.18, 14.19, 14.38], [5.26, 4.14, 15.3], [-0.32, 12.32, 15.25], [-4.03, 11.13, 16.55], [-0.93, 13.89, 16.58], [-2.86, 13.05, 16.79], [7.93, 4.82, 16.81], [-0.41, 12.24, 17.91], [5.47, 4.1, 17.98], [3.02, 1.75, 6.58], [1.93, 4.48, 6.58], [3.75, 3.63, 7.04], [1.2, 0.89, 7.04], [4.55, 5.33, 7.87], [0.41, 2.59, 7.86], [2.89, 3.37, 9.02], [-7.85, 11.58, 9.02], [3.49, 4.94, 10.31], [1.47, 2.2, 10.31], [-5.43, 12.32, 10.42], [0.47, 4.11, 10.42], [-7.79, 11.53, 11.69], [2.83, 3.31, 11.69], [0.44, 2.53, 12.85], [4.52, 5.27, 12.85], [1.48, 4.41, 13.18], [-6.43, 12.64, 13.15], [-7.76, 11.45, 14.39], [2.79, 3.25, 14.39], [0.27, 4.16, 15.3], [-5.28, 12.33, 15.31], [-8.83, 11.12, 16.46], [4.11, 2.95, 16.66], [2.18, 2.08, 16.83], [2.99, 4.81, 16.88], [-5.18, 12.3, 18.0], [0.53, 4.06, 17.96], [3.02, 7.22, 6.58], [1.93, 9.96, 6.58], [3.75, 9.1, 7.04], [1.2, 6.37, 7.04], [4.55, 10.8, 7.87], [0.41, 8.07, 7.86], [2.89, 8.85, 9.02], [2.07, 6.11, 9.02], [3.49, 10.42, 10.31], [1.47, 7.68, 10.31], [4.49, 6.84, 10.42], [0.47, 9.58, 10.42], [2.13, 6.05, 11.69], [2.83, 8.79, 11.69], [0.45, 8.02, 12.77], [4.53, 10.75, 12.77], [1.47, 9.88, 13.16], [3.49, 7.15, 13.18], [2.23, 5.94, 14.45], [2.72, 8.64, 14.48], [0.26, 9.61, 15.24], [4.68, 6.89, 15.36], [1.0, 5.73, 16.58], [3.91, 8.44, 16.54], [2.15, 7.44, 17.27], [2.72, 10.23, 16.95], [4.75, 6.86, 18.08], [0.11, 9.42, 17.89], [3.02, 12.7, 6.58], [-7.99, 9.96, 6.58], [-6.17, 9.1, 7.04], [1.2, 11.84, 7.04], [-5.38, 10.8, 7.87], [0.41, 13.54, 7.86], [-7.04, 8.85, 9.02], [2.07, 11.58, 9.02], [-6.44, 10.42, 10.31], [1.47, 13.15, 10.31], [-5.43, 6.84, 10.42], [0.47, 15.06, 10.42], [2.13, 11.53, 11.69], [-7.1, 8.79, 11.69], [0.44, 13.48, 12.83], [-5.42, 10.76, 12.85], [-8.46, 9.89, 13.13], [-6.43, 7.13, 13.15], [2.18, 11.42, 14.4], [-7.13, 8.71, 14.38], [0.32, 15.05, 15.25], [-5.27, 6.86, 15.2], [0.86, 11.11, 16.6], [-6.0, 8.37, 16.52], [1.99, 13.05, 16.77], [-6.96, 10.32, 16.85], [-5.5, 6.74, 17.85], [0.41, 15.0, 17.93], [7.99, 7.22, 6.58], [-3.03, 4.48, 6.58], [-1.21, 3.63, 7.04], [6.16, 6.37, 7.04], [-0.42, 5.33, 7.87], [5.37, 8.07, 7.86], [-2.08, 3.37, 9.02], [7.03, 6.11, 9.02], [-1.48, 4.94, 10.31], [6.43, 7.68, 10.31], [-0.47, 1.37, 10.42], [5.43, 9.58, 10.42], [7.1, 6.05, 11.69], [-2.13, 3.31, 11.69], [5.39, 7.99, 12.84], [-0.43, 5.26, 12.82], [-3.5, 4.4, 13.17], [-1.46, 1.69, 13.18], [7.12, 5.99, 14.4], [-2.19, 3.23, 14.43], [5.2, 9.63, 15.15], [-0.3, 1.39, 15.29], [5.99, 5.7, 16.59], [-0.85, 2.92, 16.67], [7.16, 7.52, 16.92], [-2.06, 4.74, 17.0], [-0.17, 1.25, 17.93], [5.33, 9.59, 17.76], [-6.86, 12.24, 31.56], [1.58, 3.75, 31.71], [1.58, 3.75, 28.76], [-6.86, 12.24, 28.72], [-6.85, 12.23, 25.83], [1.58, 3.74, 25.83], [1.55, 3.71, 23.01], [-6.89, 12.22, 22.97], [-7.0, 12.21, 20.11], [1.51, 3.7, 20.2], [4.06, 5.12, 31.56], [2.57, 7.58, 31.71], [2.57, 7.58, 28.76], [4.06, 5.12, 28.72], [4.06, 5.11, 25.83], [2.58, 7.58, 25.83], [2.58, 7.57, 22.99], [4.03, 5.09, 23.0], [3.95, 5.05, 20.2], [2.61, 7.57, 19.94], [-1.89, 14.98, 31.56], [6.54, 6.49, 31.71], [6.54, 6.48, 28.76], [-1.9, 14.97, 28.72], [-1.89, 14.97, 25.83], [6.55, 6.48, 25.83], [6.51, 6.44, 22.97], [-1.92, 14.97, 22.92], [-1.93, 14.94, 19.95], [6.45, 6.45, 20.02], [-0.9, 2.38, 31.56], [-2.39, 4.84, 31.71], [-2.39, 4.84, 28.76], [-0.9, 2.38, 28.72], [-0.9, 2.38, 25.83], [-2.39, 4.84, 25.83], [-2.4, 4.86, 22.97], [-0.95, 2.37, 22.99], [-1.05, 2.44, 20.2], [-2.41, 4.86, 19.86], [0.09, 6.21, 31.56], [-1.4, 8.68, 31.71], [-1.4, 8.68, 28.76], [0.09, 6.21, 28.72], [0.09, 6.21, 25.83], [-1.4, 8.67, 25.83], [-1.37, 8.7, 22.95], [0.09, 6.21, 23.02], [0.16, 6.17, 20.26], [-1.25, 8.67, 20.0], [1.08, 10.05, 31.56], [-0.4, 12.51, 31.71], [-0.4, 12.51, 28.76], [1.08, 10.05, 28.72], [1.09, 10.04, 25.83], [-0.4, 12.51, 25.83], [-0.39, 12.53, 23.01], [1.14, 10.05, 23.0], [1.2, 10.11, 20.23], [-0.35, 12.55, 20.28], [5.05, 8.95, 31.56], [3.57, 11.42, 31.71], [3.57, 11.41, 28.76], [5.05, 8.95, 28.72], [5.06, 8.95, 25.83], [3.57, 11.41, 25.83], [3.61, 11.46, 22.98], [5.06, 8.95, 23.04], [5.06, 8.93, 20.31], [3.66, 11.41, 20.09], [-3.88, 7.31, 31.56], [-5.37, 9.77, 31.71], [-5.37, 9.77, 28.76], [-3.88, 7.31, 28.72], [-3.88, 7.3, 25.83], [-5.37, 9.77, 25.83], [-5.35, 9.78, 22.98], [-3.83, 7.32, 22.94], [-3.77, 7.35, 20.05], [-5.34, 9.84, 20.21], [-2.89, 11.14, 31.56], [-4.37, 13.61, 31.71], [-4.37, 13.6, 28.76], [-2.89, 11.14, 28.72], [-2.88, 11.14, 25.83], [-4.37, 13.6, 25.83], [-4.38, 13.57, 22.96], [-2.86, 11.14, 22.92], [-2.79, 11.13, 19.96], [-4.42, 13.56, 20.09], [2.08, 13.88, 31.56], [-9.34, 10.87, 31.71], [-9.34, 10.87, 28.76], [2.08, 13.88, 28.72], [2.08, 13.88, 25.83], [-9.34, 10.86, 25.83], [-9.37, 10.84, 22.96], [2.1, 13.89, 22.93], [2.18, 13.86, 19.98], [-9.42, 10.85, 20.1]], "largest_force_eV_per_A": 0.018}, "notes_on_the_results": {"warnings": ["ErAs has few states at its Fermi level, which its faces, strain or doping can therefore move, and it's calculated without spin–orbit coupling."]}, "run_times": ["structure search with the learned potential PET-MAD and D3 (268 atoms): 568 s on 16 vCPUs (AMD EPYC).", "r²SCAN+rVV10 relaxation of a slab in our DFT code, 7 runs (100 to 268 atoms): 125 to 2,311 s each on 16 vCPUs (AMD EPYC, Intel Xeon).", "r²SCAN+rVV10 single point of a slab in our DFT code, 6 runs (168 to 268 atoms): 310 to 1,340 s each on 60 vCPUs (AMD EPYC, Intel Xeon).", "r²SCAN+rVV10 single point of a slab in our DFT code (100 atoms): 152 s on 16 vCPUs (Intel Xeon)."]}